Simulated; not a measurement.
{"material": "amorphous In₇₁Zn₁₈Ga₁₁ oxide", "family": "amorphous oxide semiconductors", "design": {"base": "In", "second": "Ga", "second_percent": 11, "third": "Zn", "third_percent": 18, "fourth": null, "fourth_percent": 0}, "nominal_atomic_percent": {"Ga": 4.56, "In": 29.46, "O": 58.51, "Zn": 7.47}, "method": "One cell of this glass, which learned potentials quenched from the melt and DFT then relaxed. One cell's values scatter about the glass's. Springs kept the hot anions from pairing. So fast a quench leaves more disorder than a real glass has, and the composition may really crystallise or unmix. VASP then calculated the cells in r²SCAN+rVV10 at one k-point, without spin. A cell counts as relaxed if no force is over 0.15 eV/Å. A learned potential proposes how the ions follow a strain or a field, and directions in which it slides are pinned. That can leave one cell's modulus a fifth too high. The moduli are Voigt's averages, an upper bound. Neighbours are counted within 1.32 times the cation's usual distance to its three nearest anions, and their means are over the cations. The mean bond length averages each kind of bond's median. The formation energy is from the elements' crystals and molecules, whose runs had their own cutoff and k-meshes, with no correction. The electrons' responses are plain r²SCAN's. The spectrum is of independent electrons on a finer mesh, with the empty bands raised by HSE06's shift. Tauc's line is fitted where α is 30,000 to 200,000 per cm, and no gap is given where it ends well below the cells' lowest transitions. The index is at 633 nm, from ε∞ in a finite field, with that spectrum's dispersion.", "check_against_measurements": {"summary": "Against measurements on dense films and bulk glasses of oxides and oxynitrides, this method's mean error, and its root-mean-square error in a change, were: density 1% low and 5% (45 cases); Young's modulus 18% low and 21% (29 cases); index 1% high and 3% (34 cases); dielectric constant κ 3% low and 37% (76 cases); Tauc gap 13% low and 23% (31 cases, and 1 with no value). Over amorphous materials of all sorts, they were 1% high and 2% for 50 bond lengths, and 1% high and 13% for 53 coordination numbers. No formation energy or thermal conductivity was compared.", "properties": {"density": {"bar": "met", "least_change_taken_as_resolved": "12%"}, "Young's modulus": {"bar": "missed, with an error in a change of 21% (23% among films), against a bar of 11% and 64% for predicting no change", "least_change_taken_as_resolved": "26%"}, "refractive index": {"bar": "missed, with an error in a change of 4.1% among films, against a bar of 3.5% and 19% for predicting no change", "least_change_taken_as_resolved": "7%"}, "dielectric constant κ": {"bar": "missed, with an error in a change of 37% (45% among films), against a bar of 15% and 90% for predicting no change", "least_change_taken_as_resolved": "57%"}, "mean bond length": {"bar": "missed, with an error in a change of 2.7% among films, against a bar of 2% and 22% for predicting no change", "least_change_taken_as_resolved": "4%"}, "mean coordination number": {"bar": "missed, with an error in a change of 13% (15% among films), against a bar of 10% and 69% for predicting no change", "least_change_taken_as_resolved": "17%"}}}, "atoms_in_the_cell": {"Ga": 5, "In": 29, "O": 58, "Zn": 7}, "density_g_per_cm3": 6.778, "mean_coordination": 5.366, "mean_bond_length_angstrom": 2.118, "formation_energy_ev_per_atom": -1.785, "failures": ["It gave no elastic constants. They came out unstable, which this method's noise can cause."], "structure_from_the_learned_potential": {"cubic_cell_side_angstrom": 10.775, "positions_angstrom": {"Ga": [[1.519, 1.172, 0.42], [10.32, 4.313, 3.793], [1.454, 10.221, 8.54], [2.912, 5.544, 8.321], [7.835, 6.259, 4.606]], "In": [[8.605, 9.109, 3.357], [6.189, 1.099, 8.439], [10.007, 1.029, 4.068], [9.385, 0.673, 8.88], [4.989, 5.792, 0.017], [3.649, 7.124, 5.307], [10.223, 9.294, 0.595], [3.12, 0.584, 6.137], [6.952, 8.362, 9.782], [0.072, 4.326, 9.326], [5.708, 7.703, 2.602], [4.303, 10.073, 10.526], [0.856, 2.574, 6.579], [6.962, 9.169, 6.388], [9.732, 7.418, 8.114], [0.563, 7.123, 2.921], [2.449, 9.64, 2.79], [2.16, 4.584, 0.927], [0.289, 9.453, 5.866], [7.479, 0.487, 1.044], [6.05, 6.072, 7.602], [3.261, 2.614, 8.788], [8.714, 3.805, 6.851], [6.633, 3.737, 3.038], [5.304, 0.023, 3.448], [4.554, 3.582, 5.836], [7.582, 3.945, 10.052], [9.895, 2.888, 1.308], [4.678, 2.42, 0.928]], "O": [[10.724, 4.272, 5.638], [5.193, 7.777, 6.644], [4.486, 4.597, 7.625], [8.621, 1.944, 10.678], [0.376, 0.114, 10.191], [5.997, 10.717, 5.418], [10.09, 2.564, 8.115], [3.256, 3.266, 2.35], [0.812, 0.761, 5.427], [4.127, 6.756, 9.098], [2.368, 6.636, 6.944], [8.874, 2.299, 5.366], [1.354, 8.392, 1.353], [1.811, 3.956, 8.031], [7.776, 0.233, 7.51], [1.981, 6.209, 4.225], [6.113, 2.795, 4.802], [7.682, 7.886, 7.887], [4.668, 5.345, 4.66], [9.551, 6.055, 3.933], [8.328, 9.869, 10.371], [3.644, 6.02, 1.607], [2.609, 9.162, 9.566], [0.895, 2.943, 0.135], [6.981, 5.955, 2.883], [5.843, 1.026, 10.483], [9.08, 10.139, 5.052], [2.701, 2.691, 5.41], [7.16, 3.058, 8.237], [0.797, 8.966, 3.912], [1.463, 0.643, 2.125], [8.704, 3.799, 2.778], [9.37, 7.807, 1.922], [1.666, 5.703, 9.921], [10.502, 7.799, 9.929], [5.645, 7.848, 0.518], [7.268, 7.994, 4.613], [6.171, 4.041, 0.917], [10.52, 9.877, 7.882], [2.453, 9.513, 6.881], [5.432, 9.634, 8.828], [9.497, 5.313, 8.145], [4.15, 8.428, 3.741], [6.785, 9.628, 2.419], [1.923, 1.172, 7.955], [6.769, 5.902, 9.576], [10.399, 7.5, 6.209], [3.811, 3.908, 10.344], [4.149, 10.26, 1.719], [6.167, 1.662, 2.335], [0.464, 5.124, 2.169], [4.541, 1.724, 7.352], [0.237, 2.66, 3.192], [3.366, 0.389, 4.11], [9.318, 4.671, 0.19], [7.38, 5.306, 6.091], [3.214, 1.242, 10.475], [9.317, 0.125, 2.192]], "Zn": [[1.658, 7.587, 10.362], [0.832, 6.016, 5.9], [8.871, 5.831, 1.793], [7.29, 1.335, 5.581], [3.838, 8.443, 8.008], [2.223, 1.992, 3.487], [3.369, 5.064, 3.304]]}}, "structure_relaxed_by_dft": {"cubic_cell_side_angstrom": 10.745, "positions_angstrom": {"Ga": [[1.523, 1.166, 0.416], [10.289, 4.303, 3.782], [1.448, 10.185, 8.516], [2.906, 5.524, 8.311], [7.811, 6.245, 4.596]], "In": [[8.589, 9.072, 3.354], [6.173, 1.09, 8.409], [9.995, 1.021, 4.034], [9.354, 0.662, 8.852], [4.985, 5.783, 0.036], [3.618, 7.114, 5.302], [10.202, 9.276, 0.597], [3.135, 0.572, 6.119], [6.944, 8.324, 9.755], [0.069, 4.312, 9.297], [5.679, 7.689, 2.607], [4.315, 10.014, 10.505], [0.853, 2.561, 6.557], [6.91, 9.142, 6.379], [9.708, 7.406, 8.091], [0.561, 7.099, 2.91], [2.445, 9.617, 2.786], [2.157, 4.571, 0.929], [0.276, 9.433, 5.845], [7.464, 0.479, 1.04], [6.043, 6.054, 7.586], [3.25, 2.605, 8.767], [8.691, 3.786, 6.822], [6.614, 3.732, 3.04], [5.296, 0.052, 3.446], [4.554, 3.57, 5.828], [7.56, 3.934, 10.024], [9.87, 2.876, 1.299], [4.672, 2.403, 0.924]], "O": [[10.686, 4.256, 5.629], [5.169, 7.748, 6.625], [4.478, 4.583, 7.618], [8.594, 1.941, 10.64], [0.371, 0.116, 10.153], [5.932, 10.694, 5.431], [10.059, 2.548, 8.092], [3.256, 3.252, 2.342], [0.815, 0.756, 5.404], [4.126, 6.741, 9.093], [2.346, 6.63, 6.945], [8.858, 2.3, 5.32], [1.361, 8.369, 1.351], [1.801, 3.939, 8.001], [7.761, 0.232, 7.468], [1.969, 6.185, 4.225], [6.098, 2.766, 4.789], [7.657, 7.851, 7.853], [4.67, 5.346, 4.665], [9.531, 6.054, 3.924], [8.308, 9.844, 10.329], [3.634, 6.013, 1.619], [2.612, 9.137, 9.544], [0.902, 2.939, 0.127], [6.956, 5.946, 2.862], [5.837, 1.019, 10.454], [9.03, 10.132, 5.039], [2.695, 2.698, 5.396], [7.133, 3.056, 8.207], [0.765, 8.952, 3.889], [1.437, 0.629, 2.122], [8.677, 3.795, 2.762], [9.34, 7.783, 1.904], [1.664, 5.681, 9.896], [10.486, 7.782, 9.904], [5.611, 7.864, 0.52], [7.232, 7.979, 4.607], [6.157, 4.036, 0.918], [10.478, 9.834, 7.855], [2.444, 9.469, 6.844], [5.435, 9.61, 8.786], [9.468, 5.301, 8.114], [4.114, 8.41, 3.734], [6.769, 9.61, 2.426], [1.926, 1.159, 7.925], [6.767, 5.905, 9.571], [10.349, 7.483, 6.174], [3.805, 3.901, 10.322], [4.142, 10.261, 1.72], [6.169, 1.666, 2.328], [0.469, 5.108, 2.154], [4.531, 1.726, 7.331], [0.248, 2.655, 3.171], [3.354, 0.395, 4.095], [9.298, 4.66, 0.183], [7.35, 5.273, 6.071], [3.219, 1.227, 10.441], [9.304, 0.112, 2.165]], "Zn": [[1.673, 7.56, 10.338], [0.811, 5.996, 5.898], [8.829, 5.819, 1.771], [7.293, 1.303, 5.576], [3.814, 8.41, 7.989], [2.217, 1.992, 3.486], [3.36, 5.037, 3.317]]}}, "run_times": ["melt and quench on the learned potential PET-MAD-S 1.6 (with VASP's single points, to correct its pressure), 6 runs (99 to 101 atoms): 2,439 to 5,203 s each on 16 vCPUs (AMD EPYC, Intel Xeon).", "r²SCAN+rVV10 relaxation in VASP, 6 runs (99 to 101 atoms): 988 to 3,988 s each on 16 vCPUs (AMD EPYC, Intel Xeon).", "r²SCAN response to a field in VASP, 4 runs (99 to 101 atoms): 1,862 to 4,970 s each on 16 vCPUs (AMD EPYC, Intel Xeon).", "r²SCAN+rVV10 force constants in VASP, 4 runs (99 to 101 atoms): 1,718 to 2,547 s each on 16 vCPUs (AMD EPYC).", "r²SCAN+rVV10 elastic constants in VASP, 5 runs (99 to 101 atoms): 2,333 to 4,567 s each on 16 vCPUs (AMD EPYC, Intel Xeon).", "HSE06 levels in VASP, 4 runs (99 to 101 atoms): 331 to 498 s each on 16 vCPUs (AMD EPYC, Intel Xeon).", "r²SCAN optical spectrum in VASP, 4 runs (99 to 101 atoms): 1,678 to 2,733 s each on 16 vCPUs (AMD EPYC, Intel Xeon).", "r²SCAN+rVV10 elastic constants in VASP, with no result: 3,238 s on 16 vCPUs (AMD EPYC)."]}